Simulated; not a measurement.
{"formula": "SmZn12", "space_group": "I4/mmm", "property": "pair of antisites", "of": {"defect": "Sm and Zn on each other's sites", "charge": 0}, "method": {"name": "r²SCAN supercell, relaxed in a fixed cell", "program": "our DFT code", "known_error": "It wasn't checked against measurement; in our tests larger cells changed it by up to 0.52 eV, and may change it by more where the two atoms aren't neighbours or leave their sites."}, "notes": ["An element's sites are numbered in the order in which the structure lists them.", "The remaining notes are on the crystal's structure and ground state.", "Sm is calculated as trivalent, with its 4f electrons held in the core, so their moment and levels are left out. Its PAW file is pslibrary's, regenerated with an added f projector that was set by agreement with VASP."], "structure": {"cell": {"a": 8.796, "c": 5.126}, "sites": [["Sm", "2a", 0, 0, 0], ["Zn", "8f", 0.25, 0.25, 0.25], ["Zn", "8i", 0.3555, 0, 0], ["Zn", "8j", 0.2799, 0.5, 0]], "relaxed_in": "r²SCAN", "starting_structure": "a measured one from the Crystallography Open Database"}, "values": {"energy_to_exchange_two_nearby_atoms_eV": null}, "ground_state": {"method": "r²SCAN", "program": "our DFT code", "energy_above_hull_meV_per_atom": 8, "magnetic_order_without_4f_moments": "none"}, "notes_on_the_results": {"notes": ["Its energy isn't settled. One Zn lies 5.2 Å away, about as far as the supercell reaches, yet its bond to one Zn, which is 5.0 Å from the defect, goes from 2.83 to 3.34 Å. So the distortion may be that of the defect and its copies together, and a lone one's may differ. In a supercell of 52 atoms that repeats every 10.2 Å, the calculation gave 2.32 eV for the exchange of Sm–Zn1 (3.36 Å). A lone swap's energy in this crystal may be very different, so nothing here counts as a value. A learned potential (PET-OMat) gave DFT its first guess."]}, "run_times": {"this_property": ["The learned potential PET-OMat, relaxations of a supercell with an antisite pair (52 atoms, 3 defect positions): 66 s on 16 vCPUs (AMD EPYC).", "Our DFT code, r²SCAN relaxation in a fixed cell, 5 runs (52 atoms, 3×3×3 k-mesh): from 40 s (4 steps) to 3.8 min (18 steps) on 16 vCPUs (AMD EPYC), summing to 11 min.", "Our DFT code, r²SCAN single point, 3 runs: from 11 s (13 atoms, 768 k-points) to 4.4 min (52 atoms, 192 k-points) on 16 vCPUs (AMD EPYC), summing to 8.8 min.", "Our DFT code, r²SCAN single point (13 atoms, 108 k-points): 8 s on 4 vCPUs (AMD EPYC).", "Together these used 5.6 vCPU-hours.", "Its runs, timed or not, include those on the perfect crystal."]}}